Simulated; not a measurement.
{"formula": "BaFeGa3", "space_group": "Pm-3m", "property": "optical response and colour of a metal", "method": {"name": "r²SCAN", "program": "dft", "known_error": "In our tests on 21 metals, its reflectance near 633 nm missed the measured one by 4 percentage points in the median, but by 19 to 28 in copper, TiN and AuAl₂, and in an earlier test by 38 in VN."}, "notes": ["The spectrum is that of independent particles, without local fields or spin–orbit coupling. The free electrons' damping isn't calculated, but taken as 0.1 eV. The transitions between bands are smeared by 0.1 eV, and their lifetimes, which would smooth peaks and dips, are left out.", "A reflectance is a flat surface's at normal incidence, and the colour is that of its mirror reflection in daylight. They and ε are means over polarisations. The film is free-standing and has that mean ε, and the sunlight is AM1.5G. The sphere is far smaller than the wavelength, and a value for a range is a mean over photon energy. The dip is the lowest clear local minimum from 390 to 750 nm, and its place is only rough.", "These are the figures of the magnetic order that is given, and can change much with that order. The plasma energy and colour can be far off if the moments are false.", "The lowest plasmon is taken as the first energy at which ε₁ rises through zero with an ε₂ under 2, or under 5 if that zero is sharp. The strongest peak of energy loss can lie far higher. Over 8 eV ε₁ often grazes zero, so the plasmon can be many eV wide, and another zero could have counted. Its energy hasn't been tested against measurement.", "The remaining notes are on the crystal's structure and ground state.", "r²SCAN puts the magnetic metals Cr, Fe and Co too low in energy beside many of their compounds, so one that has been made can seem unstable, most of all where that element is among its competing phases.", "r²SCAN can give a metal moments that are too large, or that the real one lacks, and can choose the wrong order."], "values": {"unscreened_plasma_energy_of_free_electrons_eV": 2.16, "lowest_plasmon_eV": 12.36, "interband_onset_eV": null, "reflectance_percent": {"450 nm": 59, "550 nm": 49, "633 nm": 57, "650 nm": 57}, "permittivity_at_633_nm": {"ε1": 5.5, "ε2": 29}, "dip_in_reflectance": {"wavelength_nm": 550, "reflectance_percent": 49}, "interband_ε2": {"0.5 eV": 11, "0.75 eV": 9.2, "1 eV": 22, "1.25 eV": 18, "1.5 eV": 25, "2 eV": 26, "3 eV": 17, "5 eV": 4.9}, "colour_CIELAB": {"L*": 77, "a*": 5, "b*": -5, "C*": 7}, "sunlight_absorbed_by_an_opaque_piece_percent": 48, "daylight_through_a_10_nm_film_percent": 20, "absorption_of_a_small_sphere_in_water_um2_per_um3": {"400 to 700 nm": 11, "700 to 1350 nm": 3.4}, "mean_interband_ε2_from_800_to_2500_nm": 17}, "structure": {"cell": {"a": 4.736}, "sites": [["Ba", "1a", 0, 0, 0], ["Fe", "1b", 0.5, 0.5, 0.5], ["Ga", "3c", 0, 0.5, 0.5]], "relaxed_in": "r²SCAN", "starting_structure": "a calculated one from the Alexandria database"}, "ground_state": {"method": "r²SCAN", "program": "dft", "energy_above_hull_meV_per_atom": 126, "magnetic_order": "antiferromagnetic"}, "notes_on_the_results": {"notes": ["The mean ε₁ first rises through zero at 0.54 eV, but with an ε₂ of 12 that is too damped to count as a plasmon. The lowest zero that is sharp, or has little loss, is the plasmon at 12.36 eV.", "Up to 8 eV, the mean ε₂ of the transitions between bands has local peaks of 31 at 1.9 eV and 5.7 at 5.7 eV. It is already over 1 at 0.3 eV, the lowest energy that is looked at, so no onset is given. A clear window, in which it stays under 1 just above the plasmon, is looked for only where the plasmon lies under 5 eV.", "Between 0.5 and 5 eV, a small sphere of it in water absorbs with its most prominent peak at 3.93 eV, where its cross-section for each volume is 48 μm² per μm³ and ε is −3.9 + 8.9i. By 5 eV that cross-section has risen further, to 110. The sphere's plasmon needs ε₁ near −3.5 and a small ε₂."]}, "run_times": {"this_property": ["r²SCAN single point with independent-particle optics (10 atoms, 432 k-points, 147 bands, k·p interpolation between the k-points, spin-polarised): 1.8 min on 4 vCPUs (AMD EPYC)."]}}